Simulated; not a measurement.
{"formula": "SiNCl", "space_group": "Pca2_1", "property": "band gap", "method": {"name": "HSE06, without phonons or spin–orbit coupling, but for the values that name the coupling", "program": "dft"}, "notes": ["Coordinates of k are in the reciprocal axes of the conventional cell."], "structure": {"cell": {"a": 5.461, "b": 7.861, "c": 4.856}, "sites": [["Si", "4a", 0.0957, 0.0847, 0], ["N", "4a", 0.1263, 0.04, 0.3456], ["Cl", "4a", 0.007, 0.3328, 0.9377]], "relaxed_in": "r²SCAN+rVV10", "starting_structure": "a calculated one from the Alexandria database"}, "values": {"band_gap_eV": 6.97, "gap_type": "indirect", "valence_top_at": "Γ", "conduction_bottom_at": "zone-boundary point k = (0, 0.5, 0)", "least_direct_gap_eV": 7.07, "least_direct_gap_at": "Γ", "band_gap_with_spin_orbit_eV": 6.96}, "ground_state": {"method": "r²SCAN+rVV10", "program": "dft", "energy_above_hull_meV_per_atom": 0, "band_gap_eV": 6.06, "magnetic_order": "none"}, "notes_on_the_results": {"notes": ["The gap with spin–orbit coupling is HSE06's, less the 0.01 eV that the coupling takes from the gap in r²SCAN on this structure."], "on_the_method": {"known_error": "In our tests on 19 halides to which it gave over 6 eV, HSE06 was 2 eV narrower than the measured gap on average."}}, "run_times": {"this_property": ["HSE06 single point with band energies (12 atoms, 24 k-points, bands at 5 k-points): 16 s on 16 vCPUs (Intel Xeon).", "r²SCAN single point, 2 runs (12 atoms): 11 s (48 k-points) and 21 s (180 k-points) on 4 vCPUs (Intel Xeon).", "r²SCAN single point with band energies (12 atoms, 48 k-points, bands at 93 k-points): 8 s on 16 vCPUs (Intel Xeon).", "r²SCAN single point with band energies (12 atoms, 48 k-points, bands at 24 k-points): 21 s on 4 vCPUs (Intel Xeon).", "r²SCAN+SOC single point with band energies (12 atoms, 48 k-points, with a search for the band edges over many further k-points): 28 s on 16 vCPUs (Intel Xeon).", "Together these used 17 vCPU-minutes.", "Of these, the runs added for a study of the band edges with spin–orbit coupling (methods run: r²SCAN, r²SCAN+SOC) used 13 vCPU-minutes.", "A calculation may also rest on runs that weren't added for it."]}}